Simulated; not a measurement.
{"formula": "Mn7SiO12", "space_group": "I4_1/acd", "property": "the elastic constants, and the bulk, shear and Young's moduli, in a hybrid", "method": {"name": "small strains in a hybrid, starting from the crystal as relaxed in PBE0", "program": "dft", "run_in": "PBE0", "as_run": ["The DFT code strained the relaxed crystal in PBE0. Its stresses aren't corrected for its coarse k-mesh, since we make no such correction for a magnetic insulator."], "in_general": "The crystal is strained slightly along each independent direction, in the hybrid that relaxed it and its own magnetic order. Each cell's atoms are relaxed on a coarse k-mesh, and r²SCAN's change of stress on a fine one corrects for that, except in a magnetic or correlated insulator, or where a strain nearly closes r²SCAN's gap. The moduli are Hill's means at 0 K. The DFT code relaxes the crystal and each strained cell's atoms, and gives the stresses. Our own scripts combine them and fit the constants."}, "notes": ["The DFT code strained the relaxed crystal in PBE0. Its stresses aren't corrected for its coarse k-mesh, since we make no such correction for a magnetic insulator."], "structure": {"origin_choice": 2, "cell": {"a": 9.436, "c": 18.652}, "sites": [["Mn", "8b", 0, 0.25, 0.125], ["Mn", "16c", 0, 0, 0], ["Mn", "16e", 0.0348, 0, 0.25], ["Mn", "16f", 0.2323, 0.4823, 0.125], ["Si", "8a", 0, 0.25, 0.375], ["O", "32g", 0.0759, 0.1331, 0.9254], ["O", "32g", 0.104, 0.0985, 0.695], ["O", "32g", 0.1455, 0.0726, 0.0563]], "relaxed_in": "PBE0", "starting_structure": "a measured one from the Crystallography Open Database"}, "values": {"bulk_modulus_in_GPa": 192, "shear_modulus_in_GPa": 77, "Young's_modulus_in_GPa": 204}, "notes_on_the_results": {"notes": ["Elastic constants in GPa (atoms relaxed under strains of about 1%, x along a and y in the plane of a and b): C₁₁ = 287, C₁₂ = 135, C₁₃ = 140, C₃₃ = 329, C₄₄ = 82.9, C₆₆ = 59.6.", "A polycrystal, by Hill's mean: bulk modulus 192 GPa, shear modulus 77.0 GPa, Young's modulus 204 GPa, Poisson's ratio 0.32."]}, "run_times": {"this_calculation": ["PBE0 relaxation in a fixed cell for the elastic constants, 5 runs (80 atoms, 4 k-points, spin-polarised): from 2.0 min to 6.3 min (both of those: 7 steps) on 32 vCPUs, summing to 17 min."]}}